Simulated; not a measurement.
{"series": "Ions by the loss of Br from BBr2X, in the gas", "what_changes": "the ligand X", "about": "These values are gathered from the members' own records, and the series may have further members that aren't given here. A pair of members is compared in the methods that have both. The methods disagree on it if two put it in opposite orders, each by more than any stated margin, and it's otherwise too close to tell if one is within that margin. Signs are counted likewise. A percentage is null where the mean size is within the margin. Agreement between methods doesn't show that they're right.", "quantities": [{"quantity": "the threshold at 0 K of dissociative attachment, with the electron on what is lost, in eV", "methods_and_checks": ["A threshold is the least energy that an electron has to bring for the parts at rest, with no barrier or resonance calculated, and a negative one means that the step gives out energy. Single points in PySCF, in a triple-zeta basis with diffuse functions (quadruple zeta for CCSD(T)), on ωB97X-D3(BJ) structures, with a shared spin–orbit shift and, unless the value is vertical, zero-point energy. A member may never have been made. Each ion has the lowest form that any start reached. Other isomers weren't searched for, and may lie lower. Thresholds of attachment aren't checked against measurements."], "members": [{"member": "e⁻ + BHBr2 → BHBr + Br⁻ (X = H)", "ωB97M-V": 1.17, "PBE0-D3(BJ)": 1.11, "r²SCAN-D4": 1.0, "B2GP-PLYP-D3(BJ)": 1.11, "CCSD(T)": 1.09}, {"member": "e⁻ + BMeBr2 → BMeBr + Br⁻ (X = Me)", "ωB97M-V": 1.16, "PBE0-D3(BJ)": 1.09, "r²SCAN-D4": 0.96, "B2GP-PLYP-D3(BJ)": 1.1, "CCSD(T)": 1.09}, {"member": "e⁻ + BFBr2 → BFBr + Br⁻ (X = F)", "ωB97M-V": 1.09, "PBE0-D3(BJ)": 1.0, "r²SCAN-D4": 0.89, "B2GP-PLYP-D3(BJ)": 1.01, "CCSD(T)": 1.01}, {"member": "e⁻ + BClBr2 → BClBr + Br⁻ (X = Cl)", "ωB97M-V": 1.03, "PBE0-D3(BJ)": 0.95, "r²SCAN-D4": 0.82, "B2GP-PLYP-D3(BJ)": 0.97, "CCSD(T)": 0.95}, {"member": "e⁻ + BBr3 → BBr2 + Br⁻ (X = Br)", "ωB97M-V": 1.02, "PBE0-D3(BJ)": 0.93, "r²SCAN-D4": 0.8, "B2GP-PLYP-D3(BJ)": 0.96, "CCSD(T)": 0.93}, {"member": "e⁻ + BBr2I → BBrI + Br⁻ (X = I)", "ωB97M-V": 0.98, "PBE0-D3(BJ)": 0.9, "r²SCAN-D4": 0.76, "B2GP-PLYP-D3(BJ)": 0.93, "CCSD(T)": 0.88}, {"member": "e⁻ + BBr2(SH) → BBr(SH) + Br⁻ (X = SH, sulfanyl)", "ωB97M-V": 1.0, "PBE0-D3(BJ)": 0.92, "r²SCAN-D4": 0.78, "B2GP-PLYP-D3(BJ)": 0.95, "CCSD(T)": 0.92}], "agreement": {"margin": 0.05, "all methods": {"on_each_member's_sign": {"agree": 7, "disagree": 0}, "on_each_pair's_order": {"agree": 12, "disagree": 0, "too_close_to_tell": 9}}, "PBE0-D3(BJ) against ωB97M-V": {"on_each_member's_sign": {"agree": 7, "disagree": 0}, "on_each_pair's_order": {"agree": 13, "disagree": 0, "too_close_to_tell": 8}, "mean_difference": -0.0786, "mean_absolute_difference_as_percent_of_the_mean_size": 7.4, "mean_absolute_difference_in_changes_between_members_as_percent_of_their_mean_size": 13.5}, "r²SCAN-D4 against ωB97M-V": {"on_each_member's_sign": {"agree": 7, "disagree": 0}, "on_each_pair's_order": {"agree": 14, "disagree": 0, "too_close_to_tell": 7}, "mean_difference": -0.206, "mean_absolute_difference_as_percent_of_the_mean_size": 19.3, "mean_absolute_difference_in_changes_between_members_as_percent_of_their_mean_size": 21.9}, "B2GP-PLYP-D3(BJ) against ωB97M-V": {"on_each_member's_sign": {"agree": 7, "disagree": 0}, "on_each_pair's_order": {"agree": 12, "disagree": 0, "too_close_to_tell": 9}, "mean_difference": -0.06, "mean_absolute_difference_as_percent_of_the_mean_size": 5.6, "mean_absolute_difference_in_changes_between_members_as_percent_of_their_mean_size": 11.5}, "CCSD(T) against ωB97M-V": {"on_each_member's_sign": {"agree": 7, "disagree": 0}, "on_each_pair's_order": {"agree": 14, "disagree": 0, "too_close_to_tell": 7}, "mean_difference": -0.0829, "mean_absolute_difference_as_percent_of_the_mean_size": 7.8, "mean_absolute_difference_in_changes_between_members_as_percent_of_their_mean_size": 11.5}}}, {"quantity": "the threshold at 0 K of dissociative ionisation, in eV", "methods_and_checks": ["A threshold is the least energy that an electron has to bring for the parts at rest, with no barrier or resonance calculated, and a negative one means that the step gives out energy. Single points in PySCF, in a triple-zeta basis with diffuse functions (quadruple zeta for CCSD(T)), on ωB97X-D3(BJ) structures, with a shared spin–orbit shift and, unless the value is vertical, zero-point energy. A member may never have been made. Each ion has the lowest form that any start reached. Other isomers weren't searched for, and may lie lower. The check that follows covers only the members that are marked as within it. On 16 measured thresholds of dissociative ionisation (of halomethanes, three hydrides and three carbonyls), ωB97M-V is off by a mean of 0.25 eV (2.1%), which passes the limit of 3% that was set beforehand, as do its trends."], "members": [{"member": "e⁻ + BHBr2 → BHBr⁺ + Br + 2 e⁻ (X = H)", "ωB97M-V": 11.75, "PBE0-D3(BJ)": 11.97, "r²SCAN-D4": 11.98, "B2GP-PLYP-D3(BJ)": 11.76, "CCSD(T)": 11.79}, {"member": "e⁻ + BMeBr2 → BMeBr⁺ + Br + 2 e⁻ (X = Me)", "ωB97M-V": 10.88, "PBE0-D3(BJ)": 11.04, "r²SCAN-D4": 11.02, "B2GP-PLYP-D3(BJ)": 10.92, "CCSD(T)": 10.99}, {"member": "e⁻ + BFBr2 → BFBr⁺ + Br + 2 e⁻ (X = F)", "ωB97M-V": 11.89, "PBE0-D3(BJ)": 12.07, "r²SCAN-D4": 12.08, "B2GP-PLYP-D3(BJ)": 11.91, "CCSD(T)": 11.96}, {"member": "e⁻ + BClBr2 → BClBr⁺ + Br + 2 e⁻ (X = Cl)", "ωB97M-V": 11.36, "PBE0-D3(BJ)": 11.53, "r²SCAN-D4": 11.5, "B2GP-PLYP-D3(BJ)": 11.38, "CCSD(T)": 11.43}, {"member": "e⁻ + BBr3 → BBr2⁺ + Br + 2 e⁻ (X = Br)", "ωB97M-V": 11.26, "PBE0-D3(BJ)": 11.41, "r²SCAN-D4": 11.37, "B2GP-PLYP-D3(BJ)": 11.26, "CCSD(T)": 11.31}, {"member": "e⁻ + BBr2I → BBrI⁺ + Br + 2 e⁻ (X = I)", "ωB97M-V": 11.07, "PBE0-D3(BJ)": 11.19, "r²SCAN-D4": 11.15, "B2GP-PLYP-D3(BJ)": 11.03, "CCSD(T)": 11.08}, {"member": "e⁻ + BBr2(SH) → BBr(SH)⁺ + Br + 2 e⁻ (X = SH, sulfanyl)", "ωB97M-V": 11.22, "PBE0-D3(BJ)": 11.39, "r²SCAN-D4": 11.36, "B2GP-PLYP-D3(BJ)": 11.25, "CCSD(T)": 11.3}], "agreement": {"margin": 0.05, "all methods": {"on_each_member's_sign": {"agree": 7, "disagree": 0}, "on_each_pair's_order": {"agree": 20, "disagree": 0, "too_close_to_tell": 1}}, "PBE0-D3(BJ) against ωB97M-V": {"on_each_member's_sign": {"agree": 7, "disagree": 0}, "on_each_pair's_order": {"agree": 20, "disagree": 0, "too_close_to_tell": 1}, "mean_difference": 0.167, "mean_absolute_difference_as_percent_of_the_mean_size": 1.5, "mean_absolute_difference_in_changes_between_members_as_percent_of_their_mean_size": 8.2}, "r²SCAN-D4 against ωB97M-V": {"on_each_member's_sign": {"agree": 7, "disagree": 0}, "on_each_pair's_order": {"agree": 20, "disagree": 0, "too_close_to_tell": 1}, "mean_difference": 0.147, "mean_absolute_difference_as_percent_of_the_mean_size": 1.3, "mean_absolute_difference_in_changes_between_members_as_percent_of_their_mean_size": 13.5}, "B2GP-PLYP-D3(BJ) against ωB97M-V": {"on_each_member's_sign": {"agree": 7, "disagree": 0}, "on_each_pair's_order": {"agree": 20, "disagree": 0, "too_close_to_tell": 1}, "mean_difference": 0.0114, "mean_absolute_difference_as_percent_of_the_mean_size": 0.2, "mean_absolute_difference_in_changes_between_members_as_percent_of_their_mean_size": 6.8}, "CCSD(T) against ωB97M-V": {"on_each_member's_sign": {"agree": 7, "disagree": 0}, "on_each_pair's_order": {"agree": 20, "disagree": 0, "too_close_to_tell": 1}, "mean_difference": 0.0614, "mean_absolute_difference_as_percent_of_the_mean_size": 0.5, "mean_absolute_difference_in_changes_between_members_as_percent_of_their_mean_size": 8.8}}}, {"quantity": "the threshold at 0 K of dissociative attachment, with the electron on what remains, in eV", "methods_and_checks": ["A threshold is the least energy that an electron has to bring for the parts at rest, with no barrier or resonance calculated, and a negative one means that the step gives out energy. Single points in PySCF, in a triple-zeta basis with diffuse functions (quadruple zeta for CCSD(T)), on ωB97X-D3(BJ) structures, with a shared spin–orbit shift and, unless the value is vertical, zero-point energy. A member may never have been made. Each ion has the lowest form that any start reached. Other isomers weren't searched for, and may lie lower. Thresholds of attachment aren't checked against measurements."], "members": [{"member": "e⁻ + BHBr2 → BHBr⁻ + Br (X = H)", "ωB97M-V": 3.45, "PBE0-D3(BJ)": 3.65, "r²SCAN-D4": 3.67, "B2GP-PLYP-D3(BJ)": 3.58, "CCSD(T)": 3.4}, {"member": "e⁻ + BMeBr2 → BMeBr⁻ + Br (X = Me)", "ωB97M-V": 3.52, "PBE0-D3(BJ)": 3.73, "r²SCAN-D4": 3.74, "B2GP-PLYP-D3(BJ)": 3.65, "CCSD(T)": 3.46}, {"member": "e⁻ + BFBr2 → BFBr⁻ + Br (X = F)", "ωB97M-V": 2.57, "PBE0-D3(BJ)": 2.83, "r²SCAN-D4": 2.84, "B2GP-PLYP-D3(BJ)": 2.7, "CCSD(T)": 2.55}, {"member": "e⁻ + BClBr2 → BClBr⁻ + Br (X = Cl)", "ωB97M-V": 2.69, "PBE0-D3(BJ)": 2.89, "r²SCAN-D4": 2.89, "B2GP-PLYP-D3(BJ)": 2.83, "CCSD(T)": 2.62}, {"member": "e⁻ + BBr3 → BBr2⁻ + Br (X = Br)", "ωB97M-V": 2.56, "PBE0-D3(BJ)": 2.75, "r²SCAN-D4": 2.74, "B2GP-PLYP-D3(BJ)": 2.7, "CCSD(T)": 2.47}, {"member": "e⁻ + BBr2I → BBrI⁻ + Br (X = I)", "ωB97M-V": 2.37, "PBE0-D3(BJ)": 2.56, "r²SCAN-D4": 2.54, "B2GP-PLYP-D3(BJ)": 2.52, "CCSD(T)": 2.29}, {"member": "e⁻ + BBr2(SH) → BBr(SH)⁻ + Br (X = SH, sulfanyl)", "ωB97M-V": 2.9, "PBE0-D3(BJ)": 3.09, "r²SCAN-D4": 3.09, "B2GP-PLYP-D3(BJ)": 3.03, "CCSD(T)": 2.83}], "agreement": {"margin": 0.05, "all methods": {"on_each_member's_sign": {"agree": 7, "disagree": 0}, "on_each_pair's_order": {"agree": 19, "disagree": 0, "too_close_to_tell": 2}}, "PBE0-D3(BJ) against ωB97M-V": {"on_each_member's_sign": {"agree": 7, "disagree": 0}, "on_each_pair's_order": {"agree": 20, "disagree": 0, "too_close_to_tell": 1}, "mean_difference": 0.206, "mean_absolute_difference_as_percent_of_the_mean_size": 7.2, "mean_absolute_difference_in_changes_between_members_as_percent_of_their_mean_size": 4.7}, "r²SCAN-D4 against ωB97M-V": {"on_each_member's_sign": {"agree": 7, "disagree": 0}, "on_each_pair's_order": {"agree": 19, "disagree": 0, "too_close_to_tell": 2}, "mean_difference": 0.207, "mean_absolute_difference_as_percent_of_the_mean_size": 7.2, "mean_absolute_difference_in_changes_between_members_as_percent_of_their_mean_size": 7.4}, "B2GP-PLYP-D3(BJ) against ωB97M-V": {"on_each_member's_sign": {"agree": 7, "disagree": 0}, "on_each_pair's_order": {"agree": 20, "disagree": 0, "too_close_to_tell": 1}, "mean_difference": 0.136, "mean_absolute_difference_as_percent_of_the_mean_size": 4.7, "mean_absolute_difference_in_changes_between_members_as_percent_of_their_mean_size": 1.6}, "CCSD(T) against ωB97M-V": {"on_each_member's_sign": {"agree": 7, "disagree": 0}, "on_each_pair's_order": {"agree": 20, "disagree": 0, "too_close_to_tell": 1}, "mean_difference": -0.0629, "mean_absolute_difference_as_percent_of_the_mean_size": 2.2, "mean_absolute_difference_in_changes_between_members_as_percent_of_their_mean_size": 5.0}}}]}